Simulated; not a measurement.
{"material": "amorphous SiO₂/largely crystalline HfO₂ with an oxide layer of 75% Al and 25% W", "family": "dipole layers between amorphous silica and largely crystalline hafnia", "design": {"dopant": "W", "codopant": "Al", "share": 75}, "added_cations_1e14_per_cm2": {"Al": 5.44, "W": 1.81}, "method": "Learned potentials made this structure. NEP89 quenched the two films, and PET-MAD relaxed them, and then, with every mass set to 25 u, melted the middle of the stack at 5000 K, held it at 3200 K for 4.5 ps, cooled it to 1400 K in 9 ps and then to 100 K, and relaxed it. r²SCAN at 500 eV (PAW, Γ point, dipole correction) then relaxed it for up to 12 steps, towards 0.12 eV/Å. Atoms tagged 0 stayed where the potentials put them, and those tagged 2 moved as one body. The undoped stacks' and crystalline oxides' values were calculated beforehand in the DFT code, with the same PAW files. A threshold shift is the vacuum step of a blank, which is the same stack with a layer of HfO₂, less this stack's.", "check_against_measurements": "This method missed its check: for six elements, differences between mean shifts were 0.32 V off, where 0.25 was allowed and predicting no change gives 0.44. That supports a large change's direction, and not its size. The other quantities are unchecked. Measured with Al alone, in other stacks: +40 mV for each 10¹⁴/cm² (Suarez-Segovia et al., IEEE Electron Device Letters), and +0.12 V for 0.56 nm of its oxide (Zheng et al., IEEE Transactions on Electron Devices, 2022). No measured shift was compared for W.", "limits": "There is no silicon channel, gate metal or fixed charge, and the layer was put at the interface by hand. The potentials have no explicit long-range electrostatics. PET-MAD's energies favour large dipoles more than r²SCAN's do, so it probably exaggerates differences between layers. The slab's free faces can set its gap. The melt's height is fixed by an assumed volume for each oxide, which the added thickness mostly repeats.", "note": "This is one small glass. Its step scatters from glass to glass by 0.6 to 1.2 V, depending on the layer, so only the mean of many is a prediction. A state's shares are as the DFT code divides it among the atoms, and another division would give other shares.", "zero_of_the_shifts": "The blank only adds HfO₂ to HfO₂, which should shift nothing, yet its vacuum step lies 0.26 ± 0.05 V from that of the stack with no layer, for an unknown cause. So the zero of these shifts is unsure by about that much, and those from the blank were mostly more negative than the measured ones.", "threshold_shift_of_all_cells_V": {"mean": 0.065, "standard_error": 0.077, "cells": 125, "mean_from_the_stack_with_no_layer": 0.329}, "r2SCAN": {"vacuum_step_hafnia_less_silica_eV": -1.1, "slab_gap_eV": 3.619, "highest_filled_state_shares": {"O": 0.94, "Si": 0.03, "Hf": 0.0, "Al": 0.02, "W": 0.0}, "lowest_empty_state_shares": {"O": 0.37, "Si": 0.0, "Hf": 0.05, "Al": 0.01, "W": 0.56}, "threshold_shift_V": -0.545, "largest_force_left_eV_per_angstrom": 0.072, "dopants": {"Al": {"effective_coordination_number": 3.88, "oxygen_bond_angstrom": 1.765, "share_of_its_oxygens_on_Si": 0.57, "share_of_its_oxygens_on_Hf": 0.24}, "W": {"effective_coordination_number": 4.03, "oxygen_bond_angstrom": 1.799, "share_of_its_oxygens_on_Si": 0.11, "share_of_its_oxygens_on_Hf": 0.33}}, "Si_O_Si_bridges": 41, "oxygens_on_one_Si": 13, "O_O_bonds": 0}, "structure_from_the_learned_potentials": {"cell_angstrom": [10.5, 10.5, 29.0], "elements": "O Si Si O O Si Si O O Si O O Si O O O O O Si O O O O O O O O O Si O O Si O O O Si Si O O O Si O O O Si O O Si O O Si Si Si O Si O O O O Si O O Si Si Si O Si Si O O O O O O Hf O Hf Hf O O O O Hf Hf O Hf O O O O O O Hf Hf O O Hf Hf O O Hf O O Hf Hf O O O O Hf Hf O O Hf O O Hf O O O O O Hf O O Hf O Hf O Hf O O O O Hf O O O Hf O O O O Hf O Al O Al O O O O O W O O Al O Al O O Al W O O Al O", "tags": "01110100000101101000111101010101000000001111011110100011100101011101100111221122212122111222121122112212222111121121112212121211122222121122112111111111111111111111111", "positions_angstrom": [[0.079, 10.281, 7.655], [9.561, 3.786, 14.68], [6.653, 6.036, 10.484], [1.12, 3.549, 9.778], [1.404, 2.57, 7.452], [7.002, 3.286, 9.213], [5.028, 10.358, 7.02], [2.867, 2.865, 5.342], [10.083, 4.404, 7.675], [9.795, 4.608, 6.064], [2.537, 8.238, 8.424], [8.309, 3.418, 10.337], [1.362, 2.436, 5.83], [8.893, 9.188, 14.057], [4.822, 0.383, 11.203], [9.0, 10.304, 5.496], [7.28, 7.264, 9.632], [5.268, 10.115, 8.599], [1.043, 3.939, 8.251], [8.203, 4.44, 5.713], [9.022, 9.016, 9.069], [5.313, 6.685, 11.125], [10.489, 2.266, 11.861], [0.036, 10.047, 12.14], [4.459, 1.349, 6.716], [8.688, 8.272, 11.608], [0.972, 0.906, 5.44], [2.683, 6.198, 11.937], [0.024, 10.211, 6.018], [2.245, 3.388, 12.191], [4.045, 9.175, 6.487], [4.87, 0.508, 12.832], [6.815, 3.069, 7.496], [0.403, 8.743, 5.497], [2.076, 5.134, 7.857], [9.358, 0.05, 8.708], [3.682, 5.298, 8.079], [0.218, 3.483, 5.303], [10.279, 6.094, 5.614], [7.656, 1.917, 5.377], [4.035, 5.658, 11.25], [7.758, 5.582, 11.591], [8.644, 4.017, 16.014], [4.518, 1.957, 13.373], [0.621, 7.326, 6.237], [3.694, 5.414, 9.659], [6.119, 10.33, 13.592], [5.84, 0.368, 9.958], [7.046, 9.902, 10.399], [2.228, 7.192, 6.026], [9.742, 8.732, 12.786], [4.264, 2.882, 6.188], [7.805, 0.562, 6.242], [8.265, 0.832, 7.787], [9.696, 0.876, 11.715], [6.262, 1.921, 9.686], [6.374, 4.779, 9.443], [6.435, 10.212, 6.237], [4.238, 3.925, 7.445], [8.727, 4.304, 11.715], [4.31, 6.599, 7.325], [0.78, 7.278, 10.409], [3.308, 7.849, 7.035], [0.935, 3.439, 11.375], [1.187, 7.652, 8.999], [9.579, 0.848, 10.059], [7.058, 3.302, 5.925], [7.97, 8.59, 10.227], [4.702, 4.378, 11.914], [5.545, 3.432, 5.308], [0.199, 7.421, 7.821], [8.39, 0.981, 12.629], [9.666, 7.364, 20.058], [7.073, 5.898, 17.652], [4.205, 3.792, 22.171], [0.323, 3.795, 23.646], [5.893, 9.07, 19.615], [3.099, 7.468, 18.338], [5.62, 5.547, 21.688], [3.091, 5.542, 21.883], [2.765, 0.291, 23.694], [1.627, 7.372, 19.814], [6.868, 2.041, 23.272], [0.659, 5.535, 19.555], [8.342, 5.542, 21.883], [6.869, 9.041, 23.272], [9.913, 1.965, 17.704], [1.968, 9.165, 18.03], [4.798, 4.972, 17.832], [8.014, 7.291, 23.695], [5.574, 3.795, 23.643], [5.618, 2.045, 21.686], [3.106, 3.712, 18.217], [1.62, 9.04, 23.273], [2.213, 8.462, 15.179], [4.501, 3.818, 20.041], [1.619, 5.541, 23.274], [4.206, 7.292, 22.172], [1.748, 3.712, 19.721], [9.667, 5.656, 18.15], [1.619, 2.041, 23.271], [0.324, 0.295, 23.645], [7.336, 2.105, 17.952], [9.456, 3.792, 22.171], [9.456, 7.294, 22.172], [0.323, 7.297, 23.647], [0.369, 2.046, 21.688], [9.732, 3.677, 19.858], [9.675, 0.364, 19.896], [8.481, 7.348, 18.417], [5.818, 5.489, 19.551], [3.092, 9.041, 21.883], [10.423, 4.825, 11.606], [8.556, 3.773, 17.986], [8.015, 0.291, 23.694], [4.42, 1.996, 18.145], [8.335, 0.31, 17.991], [1.765, 3.635, 16.58], [2.764, 7.289, 23.696], [3.091, 2.044, 21.882], [7.067, 9.016, 17.814], [8.341, 9.043, 21.883], [3.212, 0.278, 18.585], [2.765, 3.791, 23.697], [2.213, 5.622, 18.186], [9.455, 0.293, 22.17], [1.764, 0.272, 20.01], [5.914, 2.136, 19.507], [7.074, 3.938, 19.544], [4.204, 0.293, 22.17], [5.573, 0.296, 23.644], [0.37, 5.547, 21.689], [8.341, 2.043, 21.881], [5.573, 7.295, 23.647], [0.532, 9.105, 19.56], [0.37, 9.045, 21.687], [4.454, 9.112, 18.269], [4.541, 0.327, 20.114], [6.87, 5.541, 23.273], [5.62, 9.045, 21.688], [4.419, 7.157, 19.92], [6.996, 7.302, 19.794], [8.015, 3.791, 23.696], [0.528, 1.987, 19.582], [3.972, 6.933, 16.517], [6.295, 9.384, 16.155], [7.574, 0.104, 15.897], [0.975, 6.435, 11.97], [0.252, 7.524, 13.049], [7.009, 0.293, 19.591], [8.692, 3.793, 13.259], [4.585, 9.979, 15.927], [5.765, 5.059, 15.066], [5.622, 6.16, 16.333], [0.213, 4.954, 14.512], [10.407, 2.424, 14.986], [0.872, 2.054, 16.427], [9.611, 9.041, 18.038], [1.76, 4.514, 15.088], [3.285, 4.389, 14.46], [1.896, 1.768, 18.017], [3.773, 3.494, 13.069], [3.009, 9.95, 15.018], [1.916, 0.731, 15.669], [6.382, 7.696, 15.658], [7.814, 0.053, 14.019], [3.523, 10.069, 13.28]]}, "structure_after_r2SCAN": {"cell_angstrom": [10.5, 10.5, 29.0], "elements": "O Si Si O O Si Si O O Si O O Si O O O O O Si O O O O O O O O O Si O O Si O O O Si Si O O O Si O O O Si O O Si O O Si Si Si O Si O O O O Si O O Si Si Si O Si Si O O O O O O Hf O Hf Hf O O O O Hf Hf O Hf O O O O O O Hf Hf O O Hf Hf O O Hf O O Hf Hf O O O O Hf Hf O O Hf O O Hf O O O O O Hf O O Hf O Hf O Hf O O O O Hf O O O Hf O O O O Hf O Al O Al O O O O O W O O Al O Al O O Al W O O Al O", "tags": "01110100000101101000111101010101000000001111011110100011100101011101100111221122212122111222121122112212222111121121112212121211122222121122112111111111111111111111111", "positions_angstrom": [[0.079, 10.281, 7.655], [9.187, 3.566, 14.48], [6.558, 6.046, 10.435], [1.095, 3.503, 9.772], [1.404, 2.57, 7.452], [6.939, 3.291, 9.165], [5.028, 10.358, 7.02], [2.867, 2.865, 5.342], [10.083, 4.404, 7.675], [9.795, 4.608, 6.064], [2.537, 8.238, 8.424], [8.282, 3.407, 10.187], [1.362, 2.436, 5.83], [8.628, 8.962, 13.939], [4.695, 0.439, 11.113], [9.0, 10.304, 5.496], [7.045, 7.32, 9.565], [5.268, 10.115, 8.599], [1.043, 3.939, 8.251], [8.203, 4.44, 5.713], [8.853, 9.025, 8.921], [5.247, 6.568, 11.229], [10.364, 2.182, 11.86], [-0.051, 9.95, 12.268], [4.459, 1.349, 6.716], [8.661, 8.231, 11.424], [0.972, 0.906, 5.44], [2.587, 6.06, 11.951], [0.024, 10.211, 6.018], [2.121, 3.226, 12.205], [4.045, 9.175, 6.487], [4.649, 0.41, 12.736], [6.815, 3.069, 7.496], [0.403, 8.743, 5.497], [2.076, 5.134, 7.857], [9.358, 0.05, 8.708], [3.682, 5.298, 8.079], [0.218, 3.483, 5.303], [10.279, 6.094, 5.614], [7.656, 1.917, 5.377], [3.958, 5.549, 11.273], [7.766, 5.617, 11.428], [8.209, 3.797, 15.757], [4.323, 1.811, 13.415], [0.621, 7.326, 6.237], [3.661, 5.417, 9.66], [5.872, 10.114, 13.432], [5.79, 0.397, 9.942], [6.976, 9.93, 10.43], [2.228, 7.192, 6.026], [9.591, 8.587, 12.724], [4.264, 2.882, 6.188], [7.805, 0.562, 6.242], [8.265, 0.832, 7.787], [9.612, 0.764, 11.768], [6.198, 1.941, 9.659], [6.283, 4.772, 9.416], [6.435, 10.212, 6.237], [4.238, 3.925, 7.445], [8.64, 4.28, 11.566], [4.31, 6.599, 7.325], [0.778, 7.212, 10.386], [3.308, 7.849, 7.035], [0.836, 3.329, 11.356], [1.211, 7.594, 8.988], [9.604, 0.712, 10.11], [7.058, 3.302, 5.925], [7.847, 8.606, 10.114], [4.557, 4.218, 11.899], [5.545, 3.432, 5.308], [0.199, 7.421, 7.821], [8.239, 0.829, 12.575], [9.164, 7.106, 19.729], [6.551, 5.68, 17.328], [3.681, 3.53, 21.839], [-0.201, 3.533, 23.314], [5.374, 8.798, 19.285], [2.594, 7.207, 17.984], [5.096, 5.285, 21.357], [2.566, 5.28, 21.551], [2.24, 0.029, 23.362], [1.133, 7.105, 19.477], [6.344, 1.779, 22.94], [0.158, 5.28, 19.227], [7.818, 5.28, 21.552], [6.345, 8.778, 22.94], [9.422, 1.722, 17.421], [1.448, 8.894, 17.693], [4.315, 4.707, 17.486], [7.49, 7.028, 23.364], [5.05, 3.533, 23.312], [5.093, 1.783, 21.354], [2.635, 3.452, 17.922], [1.096, 8.778, 22.941], [1.889, 8.277, 14.792], [3.986, 3.566, 19.709], [1.095, 5.279, 22.942], [3.682, 7.03, 21.841], [1.242, 3.46, 19.398], [9.156, 5.393, 17.849], [1.095, 1.779, 22.94], [-0.201, 0.033, 23.313], [6.834, 1.841, 17.666], [8.932, 3.53, 21.84], [8.931, 7.032, 21.84], [-0.202, 7.034, 23.316], [-0.156, 1.784, 21.356], [9.225, 3.412, 19.555], [9.165, 0.104, 19.579], [7.979, 7.089, 18.089], [5.311, 5.24, 19.22], [2.568, 8.779, 21.552], [10.336, 4.729, 11.549], [8.071, 3.488, 17.713], [7.49, 0.029, 23.362], [3.916, 1.727, 17.828], [7.848, 0.051, 17.742], [1.312, 3.323, 16.299], [2.24, 7.027, 23.364], [2.567, 1.782, 21.551], [6.558, 8.768, 17.503], [7.817, 8.78, 21.552], [2.696, 0.003, 18.272], [2.241, 3.529, 23.365], [1.696, 5.36, 17.825], [8.931, 0.031, 21.839], [1.257, -0.009, 19.703], [5.403, 1.87, 19.186], [6.562, 3.691, 19.232], [3.68, 0.031, 21.839], [5.048, 0.034, 23.312], [-0.154, 5.284, 21.357], [7.817, 1.781, 21.55], [5.048, 7.033, 23.315], [0.029, 8.831, 19.232], [-0.155, 8.783, 21.356], [3.932, 8.845, 17.946], [4.025, 0.066, 19.785], [6.346, 5.279, 22.941], [5.096, 8.783, 21.357], [3.908, 6.891, 19.576], [6.499, 7.042, 19.48], [7.491, 3.529, 23.364], [0.035, 1.726, 19.278], [3.495, 6.666, 16.181], [5.888, 9.157, 15.814], [7.207, -0.131, 15.678], [0.884, 6.328, 11.916], [0.055, 7.344, 12.983], [6.489, 0.022, 19.301], [8.398, 3.665, 13.031], [4.191, 9.79, 15.639], [5.483, 4.813, 14.726], [5.158, 5.905, 15.981], [-0.127, 4.707, 14.367], [9.91, 2.132, 14.738], [0.402, 1.777, 16.146], [9.105, 8.776, 17.729], [1.429, 4.345, 14.932], [3.006, 4.304, 14.434], [1.385, 1.479, 17.729], [3.635, 3.386, 13.104], [2.642, 9.789, 14.693], [1.508, 0.519, 15.367], [5.904, 7.46, 15.334], [7.573, -0.153, 13.873], [3.254, 9.978, 12.984]]}, "run_times": ["melt and quench of 2 cells with the learned potential PET-MAD, 64 runs (167 atoms): 2,477 to 5,431 s each on 4 vCPUs (AMD EPYC, Intel Xeon).", "r²SCAN relaxation, 128 runs (167 atoms): 90 to 1,024 s each on 16 vCPUs (AMD EPYC, Intel Xeon).", "HSE06 single point, 4 runs (167 atoms): 403 to 511 s each on 16 vCPUs (AMD EPYC)."]}